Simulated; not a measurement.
{"formula": "BaCa3Au", "space_group": "Pm-3m", "property": "relaxed structure and formation energy", "method": {"name": "r²SCAN", "program": "dft", "known_error": "On alloys and other crystals with few anions or none in our tests, it missed measured formation enthalpies by 0.05 eV per atom and volumes by 1.5% on average. Its competing phases and elements may have used any of our builds. Put on one zero, their energies agreed within 0.13 meV per atom in nine of ten, but about one magnetic run in fifty ended in another state."}, "notes": ["A learned potential took the relaxation's first steps, and DFT finished it. No distortion of lower symmetry was looked for, except any that an order of spins or orbitals brings, so the crystal may be unstable against one.", "The values with spin–orbit coupling rest on a further run, with no atom moved and the spins started along c. All the others leave it out.", "The hull is built from a list of measured and predicted phases of these elements, in the same method. Most of those were relaxed by a learned potential and then loosely by DFT, which in a few left the potential's cell as it was.", "In our tests the cohesive energies of 22 transition metals missed by 0.4 eV per atom on average, and a compound carries its elements' errors in proportion.", "The states at the Fermi level are averaged over about 0.1 eV.", "The formation energy is relative to bcc Ba, fcc Ca and fcc Au.", "Our list of phases has no other structure of this formula, so none was compared.", "r²SCAN can give a metal moments that are too large, or that the real one lacks, and can choose the wrong order."], "caution": "Some of these results are doubtful; see the notes after them.", "structure": {"cell": {"a": 5.899}, "sites": [["Ba", "1a", 0, 0, 0], ["Ca", "3c", 0, 0.5, 0.5], ["Au", "1b", 0.5, 0.5, 0.5]], "relaxed_in": "r²SCAN", "before_relaxation": {"source": "a calculated one from the Alexandria database", "space_group": "Pm-3m", "cell": {"a": 5.904}, "sites": [["Ba", "1a", 0, 0, 0], ["Ca", "3c", 0, 0.5, 0.5], ["Au", "1b", 0.5, 0.5, 0.5]]}}, "values": {"formation_energy_eV_per_atom": -0.375, "energy_above_hull_meV_per_atom": 26, "cohesive_energy_eV_per_atom": 2.72, "band_gap_eV": 0.0, "states_at_fermi_level_per_eV_per_atom": 0.69, "unenhanced_sommerfeld_coefficient_mJ_per_K2_per_mol_of_atoms": 1.62, "density_g_per_cm3": 3.68, "volume_Å3_per_atom": 41.06, "magnetic_order": "ferromagnetic", "kind_of_order_is_decided_in_this_method": true, "net_moment_μB_per_formula_unit": 0.3, "formation_energy_with_spin_orbit_eV_per_atom": -0.382, "band_gap_with_spin_orbit_eV": 0.0, "dimensions_of_bonding": 3, "is_polar": false, "nearest_neighbours_Å": {"Ca–Au": 2.95, "Ba–Ca": 4.17}, "neighbours": {"Ba": "12 Ca at 4.17 Å [cuboctahedron]", "Ca": "2 Au at 2.95 Å (180° apart), 4 Ba at 4.17 Å and 8 Ca at 4.17 Å", "Au": "6 Ca at 2.95 Å [octahedron]"}, "lowest_mixture_of_other_formulas": [{"formula": "Ca5Au2", "space_group": "C2/c", "share_of_atoms": 0.7, "formation_energy_eV_per_atom": -0.573, "structure_is_from": "the Materials Project"}, {"formula": "Ba", "share_of_atoms": 0.2}, {"formula": "Ca", "share_of_atoms": 0.1}], "energy_above_that_mixture_meV_per_atom": 26}, "notes_on_the_results": {"notes": ["Its states at the Fermi level have no value with spin–orbit coupling, since the ground state and the further runs with it and without it don't all have the same net moment, which may or may not be the coupling's doing.", "The moments vanish in a run with spin–orbit coupling, so the magnetic order that is given may exist only without it."]}, "run_times": {"relaxation_and_ground_state": ["The learned potential PET-MAD, first guess at the structure, which DFT may not use (5 atoms): 9 s on 4 vCPUs (AMD EPYC).", "r²SCAN single point, 6 runs: from 7 s (5 atoms, 256 k-points, light settings) to 54 s (10 atoms, 128 k-points, spin-polarised, light settings) on 4 vCPUs (AMD EPYC), summing to 2.2 min.", "r²SCAN relaxation, 2 runs (5 atoms, 4 steps): 12 s (500 k-points) and 18 s (256 k-points, spin-polarised) on 4 vCPUs (AMD EPYC).", "r²SCAN relaxation (5 atoms, 500 k-points, spin-polarised, 4 steps): 10 s on 16 vCPUs (AMD EPYC).", "r²SCAN single point with band energies (5 atoms, 500 k-points, bands at 72 k-points, spin-polarised): 35 s on 4 vCPUs (AMD EPYC).", "r²SCAN single point with density of states, 2 runs (5 atoms, 5×5×5 k-mesh, 10×10×10 k-mesh for the density of states, spin-polarised): 19 s each on 4 vCPUs (AMD EPYC).", "r²SCAN+SOC single point with density of states (5 atoms, 5×5×5 k-mesh, 10×10×10 k-mesh for the density of states): 20 s on 16 vCPUs (AMD EPYC).", "Together these used 24 vCPU-minutes."]}}